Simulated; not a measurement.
{"material": "amorphous SiO₂/largely crystalline HfO₂ with an oxide layer of Th", "family": "dipole layers between amorphous silica and largely crystalline hafnia", "design": {"dopant": "Th", "codopant": null, "share": 50}, "added_cations_1e14_per_cm2": {"Th": 7.26}, "method": "Learned potentials made this structure. NEP89 quenched the two films, and PET-MAD relaxed them, and then, with every mass set to 25 u, melted the middle of the stack at 5000 K, held it at 3200 K for 4.5 ps, cooled it to 1400 K in 9 ps and then to 100 K, and relaxed it. r²SCAN at 500 eV (PAW, Γ point, dipole correction) then relaxed it for up to 12 steps, towards 0.12 eV/Å. Atoms tagged 0 stayed where the potentials put them, and those tagged 2 moved as one body. The undoped stacks' and crystalline oxides' values were calculated beforehand in the DFT code, with the same PAW files. A threshold shift is the vacuum step of a blank, which is the same stack with a layer of HfO₂, less this stack's.", "check_against_measurements": "This method missed its check: for six elements, differences between mean shifts were 0.32 V off, where 0.25 was allowed and predicting no change gives 0.44. That supports a large change's direction, and not its size. The other quantities are unchecked. No measured shift was compared for Th.", "limits": "There is no silicon channel, gate metal or fixed charge, and the layer was put at the interface by hand. The potentials have no explicit long-range electrostatics. PET-MAD's energies favour large dipoles more than r²SCAN's do, so it probably exaggerates differences between layers. The slab's free faces can set its gap. The melt's height is fixed by an assumed volume for each oxide, which the added thickness mostly repeats.", "note": "This is one small glass. Its step scatters from glass to glass by 0.6 to 1.2 V, depending on the layer, so only the mean of many is a prediction. A state's shares are as the DFT code divides it among the atoms, and another division would give other shares.", "zero_of_the_shifts": "The blank only adds HfO₂ to HfO₂, which should shift nothing, yet its vacuum step lies 0.26 ± 0.05 V from that of the stack with no layer, for an unknown cause. So the zero of these shifts is unsure by about that much, and those from the blank were mostly more negative than the measured ones.", "threshold_shift_of_all_cells_V": {"mean": -0.469, "standard_error": 0.066, "cells": 127, "mean_from_the_stack_with_no_layer": -0.197}, "r2SCAN": {"vacuum_step_hafnia_less_silica_eV": -1.312, "slab_gap_eV": 4.223, "highest_filled_state_shares": {"O": 0.94, "Si": 0.0, "Hf": 0.05, "Th": 0.01}, "lowest_empty_state_shares": {"O": 0.43, "Si": 0.0, "Hf": 0.48, "Th": 0.08}, "threshold_shift_V": -0.333, "largest_force_left_eV_per_angstrom": 0.118, "dopants": {"Th": {"effective_coordination_number": 6.06, "oxygen_bond_angstrom": 2.374, "share_of_its_oxygens_on_Si": 0.37, "share_of_its_oxygens_on_Hf": 0.57}}, "Si_O_Si_bridges": 41, "oxygens_on_one_Si": 14, "O_O_bonds": 0}, "structure_from_the_learned_potentials": {"cell_angstrom": [10.5, 10.5, 30.0], "elements": "O O O O O O Si Si Si O O O Si O Si Si Si Si O O O O O Si O O O Si O O Si O O O Si O O O Si O O Si O O O O O Si Si O Si O O O O O Si O O Si O Si O Si Si Si O O Si O O O O Hf Hf O Hf Hf O O Hf O O O Hf O O O O O O O Hf O Hf O O O O O Hf Hf O O O Hf Hf Hf O Hf O Hf O O O Hf O Hf O O O O O Hf O O O O O Hf O O Hf O Hf O O O Hf O O Hf Hf O O O O Th Th O Th O O O Th O O O O Th O O O Th O O Th Th", "tags": "110011000000110100011000011101011011011011000001000010111000010101010111122221121222212121222121212221222112111121121212212111122212111111112212111111111111111111111111", "positions_angstrom": [[2.06, 4.265, 13.387], [2.157, 6.829, 12.836], [2.245, 6.961, 6.19], [9.739, 0.756, 5.403], [3.151, 2.449, 11.296], [7.194, 10.241, 10.456], [4.377, 3.445, 6.971], [8.325, 4.834, 6.751], [2.793, 5.748, 7.118], [3.972, 4.904, 6.339], [1.731, 2.239, 9.041], [9.006, 8.667, 5.731], [4.516, 1.581, 11.618], [1.075, 1.006, 11.348], [6.05, 4.673, 8.979], [7.818, 10.025, 11.982], [5.438, 9.182, 6.807], [8.047, 7.608, 6.528], [8.058, 1.578, 7.174], [3.377, 5.299, 11.122], [3.513, 7.814, 10.766], [2.16, 9.079, 7.94], [0.265, 2.458, 6.98], [9.608, 6.411, 8.762], [4.755, 3.789, 8.531], [7.095, 3.935, 9.927], [4.069, 8.674, 13.228], [0.506, 10.02, 11.485], [3.973, 8.956, 6.132], [9.867, 4.858, 12.884], [6.451, 1.424, 7.051], [8.555, 2.827, 11.726], [4.233, 5.602, 13.784], [10.213, 9.863, 7.61], [10.004, 3.366, 12.258], [0.61, 3.465, 11.056], [1.187, 9.284, 5.533], [5.476, 6.018, 9.736], [7.603, 4.29, 16.123], [9.506, 5.06, 7.864], [9.29, 6.252, 10.335], [2.994, 5.418, 12.739], [5.422, 9.258, 8.45], [1.712, 4.614, 7.59], [3.032, 2.526, 6.857], [6.487, 8.022, 6.401], [5.645, 2.652, 6.339], [3.888, 6.411, 9.995], [9.346, 2.083, 6.314], [3.34, 6.514, 8.43], [2.411, 8.58, 6.404], [6.914, 4.845, 7.598], [2.213, 4.466, 20.902], [8.411, 7.38, 8.137], [0.434, 9.413, 10.032], [9.483, 9.946, 12.068], [1.663, 2.324, 10.629], [0.404, 7.352, 8.533], [8.251, 6.157, 5.814], [1.647, 2.975, 7.612], [6.047, 0.08, 6.248], [2.888, 8.182, 12.266], [5.942, 1.275, 8.584], [7.089, 3.492, 11.478], [10.173, 9.781, 5.989], [5.838, 10.451, 9.527], [8.738, 3.546, 5.83], [4.657, 0.315, 10.6], [0.667, 8.96, 8.554], [6.939, 4.808, 12.387], [1.65, 9.244, 12.306], [5.828, 2.499, 11.6], [7.207, 8.596, 12.506], [2.056, 4.381, 23.065], [9.053, 4.375, 23.071], [0.304, 0.239, 22.773], [0.309, 6.964, 24.166], [7.194, 8.133, 20.265], [7.576, 9.438, 18.714], [7.307, 5.49, 22.786], [1.407, 7.055, 17.759], [7.307, 0.241, 22.78], [5.558, 5.82, 24.597], [0.288, 2.961, 22.582], [3.805, 1.711, 24.166], [7.884, 9.704, 15.432], [2.054, 0.571, 24.583], [7.382, 0.568, 13.148], [5.553, 3.009, 24.55], [2.072, 1.668, 20.705], [2.064, 8.264, 24.529], [3.823, 8.213, 22.577], [0.3, 1.712, 24.165], [3.799, 0.252, 15.531], [3.814, 6.966, 24.165], [1.794, 1.054, 17.676], [9.06, 8.262, 24.543], [5.565, 9.605, 20.936], [2.06, 5.824, 24.589], [2.048, 3.011, 24.532], [5.56, 9.626, 23.061], [1.362, 0.237, 19.485], [9.056, 0.566, 24.591], [3.809, 0.241, 22.771], [5.564, 8.262, 24.541], [8.87, 5.403, 19.238], [8.216, 0.779, 19.012], [5.559, 4.375, 23.074], [3.476, 10.246, 19.327], [3.966, 5.432, 20.086], [1.845, 9.242, 20.988], [5.851, 3.47, 18.49], [5.551, 0.566, 24.588], [5.237, 4.01, 20.708], [5.261, 7.051, 20.416], [7.303, 1.712, 24.173], [0.802, 3.012, 15.826], [9.055, 9.625, 23.064], [0.208, 6.417, 19.266], [9.062, 5.819, 24.595], [3.813, 2.962, 22.584], [2.833, 7.096, 19.443], [3.811, 5.488, 22.781], [2.189, 3.24, 17.368], [3.782, 2.79, 18.733], [7.592, 3.947, 19.087], [8.755, 6.885, 20.747], [9.047, 3.009, 24.549], [7.301, 2.959, 22.588], [2.058, 9.63, 23.057], [10.095, 1.322, 19.789], [0.306, 5.487, 22.78], [3.81, 8.583, 20.433], [4.683, 5.217, 18.191], [0.56, 3.179, 20.455], [9.443, 4.274, 20.881], [0.672, 3.747, 18.592], [8.816, 5.064, 16.989], [2.265, 10.056, 16.388], [9.031, 9.411, 20.859], [0.303, 8.212, 22.58], [7.312, 6.966, 24.172], [10.467, 8.012, 20.526], [7.313, 8.21, 22.582], [3.436, 3.177, 15.767], [10.4, 7.137, 16.484], [6.66, 5.59, 15.769], [7.978, 7.669, 16.428], [10.47, 5.095, 15.165], [0.929, 0.224, 15.096], [5.624, 9.818, 14.311], [2.088, 5.366, 16.805], [0.637, 8.961, 18.703], [7.515, 6.863, 18.599], [2.385, 2.137, 14.199], [10.485, 2.318, 13.407], [6.353, 1.591, 19.312], [8.833, 6.689, 14.455], [5.672, 8.009, 15.734], [4.354, 1.618, 20.585], [4.29, 1.085, 13.13], [6.531, 3.206, 16.659], [2.749, 8.112, 16.629], [8.274, 6.514, 12.31], [8.544, 3.531, 15.03], [8.774, 1.212, 17.215], [4.426, 6.116, 15.898], [9.204, 1.172, 15.087]]}, "structure_after_r2SCAN": {"cell_angstrom": [10.5, 10.5, 30.0], "elements": "O O O O O O Si Si Si O O O Si O Si Si Si Si O O O O O Si O O O Si O O Si O O O Si O O O Si O O Si O O O O O Si Si O Si O O O O O Si O O Si O Si O Si Si Si O O Si O O O O Hf Hf O Hf Hf O O Hf O O O Hf O O O O O O O Hf O Hf O O O O O Hf Hf O O O Hf Hf Hf O Hf O Hf O O O Hf O Hf O O O O O Hf O O O O O Hf O O Hf O Hf O O O Hf O O Hf Hf O O O O Th Th O Th O O O Th O O O O Th O O O Th O O Th Th", "tags": "110011000000110100011000011101011011011011000001000010111000010101010111122221121222212121222121212221222112111121121212212111122212111111112212111111111111111111111111", "positions_angstrom": [[1.961, 4.152, 13.314], [2.085, 6.699, 12.805], [2.245, 6.961, 6.19], [9.739, 0.756, 5.403], [3.127, 2.406, 11.302], [7.174, 10.235, 10.434], [4.377, 3.445, 6.971], [8.325, 4.834, 6.751], [2.793, 5.748, 7.118], [3.972, 4.904, 6.339], [1.731, 2.239, 9.041], [9.006, 8.667, 5.731], [4.478, 1.499, 11.578], [1.136, 0.911, 11.36], [6.05, 4.673, 8.979], [7.765, 9.979, 11.959], [5.438, 9.182, 6.807], [8.047, 7.608, 6.528], [8.058, 1.578, 7.174], [3.278, 5.207, 11.028], [3.457, 7.742, 10.77], [2.16, 9.079, 7.94], [0.265, 2.458, 6.98], [9.608, 6.411, 8.762], [4.755, 3.789, 8.531], [7.096, 3.934, 9.923], [3.978, 8.55, 13.228], [0.462, 9.961, 11.489], [3.973, 8.956, 6.132], [9.759, 4.738, 12.774], [6.451, 1.424, 7.051], [8.496, 2.677, 11.636], [4.188, 5.43, 13.634], [10.213, 9.863, 7.61], [9.922, 3.236, 12.185], [0.54, 3.358, 11.002], [1.187, 9.284, 5.533], [5.459, 5.999, 9.76], [7.537, 4.051, 15.977], [9.506, 5.06, 7.864], [9.297, 6.236, 10.323], [2.911, 5.285, 12.651], [5.422, 9.258, 8.45], [1.712, 4.614, 7.59], [3.032, 2.526, 6.857], [6.487, 8.022, 6.401], [5.645, 2.652, 6.339], [3.853, 6.359, 9.986], [9.346, 2.083, 6.314], [3.34, 6.514, 8.43], [2.411, 8.58, 6.404], [6.914, 4.845, 7.598], [2.129, 4.202, 20.716], [8.411, 7.38, 8.137], [0.352, 9.416, 10.017], [9.439, 9.928, 12.082], [1.644, 2.26, 10.623], [0.404, 7.352, 8.533], [8.251, 6.157, 5.814], [1.647, 2.975, 7.612], [6.047, 0.08, 6.248], [2.807, 8.064, 12.258], [5.942, 1.275, 8.584], [7.046, 3.39, 11.446], [10.173, 9.781, 5.989], [5.821, 10.445, 9.513], [8.738, 3.546, 5.83], [4.594, 0.254, 10.541], [0.667, 8.96, 8.554], [6.878, 4.654, 12.409], [1.547, 9.099, 12.295], [5.79, 2.398, 11.497], [7.145, 8.543, 12.434], [1.967, 4.104, 22.861], [8.964, 4.098, 22.867], [0.215, -0.038, 22.569], [0.22, 6.687, 23.962], [7.087, 7.84, 20.066], [7.45, 9.142, 18.497], [7.218, 5.213, 22.582], [1.331, 6.864, 17.583], [7.218, -0.036, 22.576], [5.469, 5.544, 24.393], [0.199, 2.684, 22.378], [3.716, 1.434, 23.962], [7.775, 9.543, 15.331], [1.965, 0.294, 24.379], [7.311, 0.505, 13.127], [5.464, 2.732, 24.347], [1.999, 1.41, 20.532], [1.975, 7.987, 24.325], [3.734, 7.936, 22.374], [0.211, 1.436, 23.961], [3.705, 0.117, 15.46], [3.725, 6.689, 23.962], [1.707, 0.875, 17.53], [8.971, 7.984, 24.339], [5.47, 9.349, 20.736], [1.971, 5.547, 24.385], [1.958, 2.734, 24.328], [5.47, 9.349, 22.858], [1.271, 0.01, 19.302], [8.967, 0.289, 24.387], [3.719, -0.036, 22.567], [5.475, 7.986, 24.337], [8.819, 5.152, 19.064], [8.139, 0.45, 18.909], [5.47, 4.098, 22.87], [3.381, 9.978, 19.112], [3.878, 5.155, 19.914], [1.761, 8.99, 20.788], [5.79, 3.188, 18.306], [5.461, 0.289, 24.385], [5.148, 3.744, 20.534], [5.176, 6.79, 20.22], [7.214, 1.435, 23.969], [0.782, 2.827, 15.705], [8.966, 9.348, 22.86], [0.146, 6.203, 19.096], [8.973, 5.542, 24.391], [3.724, 2.685, 22.381], [2.756, 6.833, 19.256], [3.722, 5.211, 22.577], [2.129, 3.061, 17.24], [3.72, 2.512, 18.563], [7.461, 3.78, 18.95], [8.683, 6.653, 20.564], [8.957, 2.732, 24.345], [7.212, 2.682, 22.384], [1.968, 9.353, 22.854], [10.024, 1.084, 19.641], [0.216, 5.21, 22.576], [3.718, 8.321, 20.226], [4.577, 4.923, 18.017], [0.465, 2.909, 20.266], [9.362, 4.016, 20.697], [0.582, 3.552, 18.427], [8.756, 4.806, 16.844], [2.176, 9.861, 16.262], [8.927, 9.203, 20.627], [0.214, 7.935, 22.376], [7.222, 6.689, 23.969], [10.375, 7.788, 20.324], [7.224, 7.933, 22.379], [3.414, 3.084, 15.651], [10.311, 6.905, 16.332], [6.566, 5.332, 15.674], [7.887, 7.482, 16.314], [10.398, 4.901, 15.023], [0.86, 0.054, 14.959], [5.555, 9.68, 14.299], [2.007, 5.177, 16.651], [0.544, 8.749, 18.497], [7.432, 6.593, 18.433], [2.339, 1.992, 14.096], [10.427, 2.206, 13.329], [6.301, 1.334, 19.146], [8.716, 6.531, 14.35], [5.635, 7.801, 15.624], [4.269, 1.339, 20.384], [4.271, 0.974, 13.078], [6.524, 2.906, 16.504], [2.679, 7.914, 16.464], [8.157, 6.41, 12.237], [8.49, 3.324, 14.874], [8.726, 0.94, 17.153], [4.344, 5.868, 15.779], [9.131, 0.964, 14.988]]}, "run_times": ["melt and quench of 2 cells with the learned potential PET-MAD, 64 runs (168 atoms): 2,776 to 5,001 s each on 4 vCPUs (AMD EPYC, Intel Xeon).", "r²SCAN relaxation, 127 runs (168 atoms): 162 to 802 s each on 16 vCPUs (AMD EPYC, Intel Xeon).", "HSE06 single point, 4 runs (168 atoms): 509 to 933 s each on 16 vCPUs (AMD EPYC, Intel Xeon)."]}